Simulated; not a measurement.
{"formula": "ScPSe2S2", "space_group": "P-1", "property": "dielectric response", "method": {"name": "r²SCAN perturbation theory for the field, and r²SCAN+rVV10 finite displacements for the vibrations, at 0 K", "program": "dft", "known_error": "In our tests against measurements, in r²SCAN, electronic permittivities over 5, in transition metals' compounds, were typically 16% too high (12 crystals), and static ones under 20 in those compounds were 13% off (10, mostly measured at room temperature)."}, "notes": ["The indices and the reflectance, at normal incidence, hold well below the gap and above the vibrations, and the polarisability is by Clausius and Mossotti's relation. A single permittivity is a mean over directions, and the single index and the reflectance follow from the mean electronic permittivity. The principal indices are listed lowest first, and the birefringence is their spread.", "Tensors have x along a and y in the plane of a and b, and a Born tensor is that of the atom at its site's listed position, with a row for each direction of the field. An element's sites are numbered in the structure's order.", "The listed frequencies are harmonic, at Γ and transverse, with each degenerate set given once. Stability away from Γ wasn't calculated.", "The remaining notes are on the crystal's structure and ground state.", "The gap in r²SCAN+rVV10 is typically 20 to 30% too narrow, by our tests."], "structure": {"cell": {"a": 6.437, "b": 6.606, "c": 6.938, "alpha": 84.02, "beta": 88.75, "gamma": 78.58}, "sites": [["Sc", "2i", 0.2077, 0.1918, 0.0655], ["P", "2i", 0.3136, 0.7714, 0.8152], ["Se", "2i", 0.0689, 0.0559, 0.7385], ["Se", "2i", 0.4102, 0.2715, 0.3719], ["S", "2i", 0.1261, 0.5531, 0.8098], ["S", "2i", 0.4148, 0.7874, 0.0916]], "relaxed_in": "r²SCAN+rVV10", "starting_structure": "a calculated one from the Open Quantum Materials Database"}, "values": {"static_permittivity": 9.23, "electronic_permittivity": 6.09, "ionic_permittivity": 3.14, "refractive_index": 2.47, "principal_refractive_indices": [2.22, 2.453, 2.707], "birefringence": 0.487, "reflectance_below_the_gap": 0.179, "electronic_polarisability_Å3_per_formula_unit": 21.6, "static_permittivity_tensor": [[12.7, 0.66, -0.51], [0.66, 9.31, 0.22], [-0.51, 0.22, 5.65]], "electronic_permittivity_tensor": [[7.3, 0.08, -0.25], [0.08, 5.99, 0.17], [-0.25, 0.17, 4.99]], "born_charges_e": [{"site": "Sc", "mean": 3.1, "tensor": [[4.23, 0.24, -0.05], [-0.12, 3.18, 0.14], [0.23, 0.45, 1.89]]}, {"site": "P", "mean": 2.45, "tensor": [[3.83, 0.06, -0.16], [0.54, 2.21, 0.32], [-0.45, 0.2, 1.32]]}, {"site": "Se1", "mean": -1.34, "tensor": [[-1.64, -0.16, 0.05], [-0.04, -1.57, -0.19], [-0.04, -0.06, -0.8]]}, {"site": "Se2", "mean": -1.21, "tensor": [[-2.22, 0, -0.08], [0, -0.53, -0.36], [0.01, -0.31, -0.9]]}, {"site": "S1", "mean": -1.64, "tensor": [[-2.22, -0.34, 0.38], [-0.56, -2.14, 0.46], [0.27, 0.11, -0.56]]}, {"site": "S2", "mean": -1.36, "tensor": [[-1.98, 0.19, -0.13], [0.19, -1.15, -0.37], [-0.03, -0.4, -0.96]]}], "infrared_active_frequencies_cm-1": [69, 113, 126, 139, 162, 173, 219, 230, 264, 277, 280, 324, 447, 507, 536], "permittivity_that_each_adds": [0.11, 0.39, 0.27, 0.01, 0.1, 0.19, 0.12, 0.5, 0.35, 0.03, 0.56, 0.01, 0.17, 0.21, 0.1], "other_optical_frequencies_cm-1": [71, 87, 92, 108, 117, 136, 143, 163, 173, 217, 241, 252, 270, 281, 320, 461, 507, 547], "highest_polar_longitudinal_frequency_cm-1": 555}, "ground_state": {"method": "r²SCAN+rVV10", "program": "dft", "energy_above_hull_meV_per_atom": 5, "magnetic_order": "none"}, "notes_on_the_results": {"notes": ["Light that passes straight through the layers has indices of 2.445 and 2.700, which differ by 0.255.", "For a field straight across the layers the static permittivity is 5.65. Of the 3.14 that the ions add to the mean permittivity, 0.56 comes from the vibration at 280 cm⁻¹ (kinetic energy 57% S and 37% Sc), 0.50 from that at 230 cm⁻¹ (56% S and 38% Sc) and 0.39 from that at 113 cm⁻¹ (57% S and 33% Se). The lowest vibration that adds 0.1 or more is at 69 cm⁻¹ (82% Se), and adds 0.11. The polar vibrations' mean frequency, weighted by what each adds and taken over inverse squares, is 170 cm⁻¹.", "The lowest optical vibration's kinetic energy is 82% Se, and the highest one's 61% P and 37% S.", "The structure's symmetry forbids piezoelectricity."]}, "run_times": {"this_property": ["r²SCAN+rVV10 finite-difference Γ-point phonons with their ground state (12 atoms, 60 k-points): 3.4 min on 16 vCPUs (Intel Xeon).", "r²SCAN DFPT permittivity and Born charges with their ground state (12 atoms, 60 k-points, further k-points of its own for the field's response): 34 s on 16 vCPUs (Intel Xeon).", "Together these used 63 vCPU-minutes."]}}